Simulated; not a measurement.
{"formula": "FeScF6", "space_group": "R-3", "property": "magnetic ground state among collinear orders", "method": {"name": "r²SCAN+U (U = 2.5 eV on Fe)", "program": "dft", "known_error": "On oxides and halides with a U in our tests, it told rightly whether a magnet has a net moment or is an antiferromagnet in 158 of 184, missed measured ordered moments by 0.3 μB on average, and gave an order to 10 of 11 that really have none. Its competing phases and elements may have used one too. Put on one zero, their energies agreed within 0.13 meV per atom in nine of ten, but about one magnetic run in fifty ended in another state."}, "notes": ["The moments are spins alone, and a site's is that within a sphere whose radius is about 0.4 of its atom's shortest bond.", "In our tests on five chlorides and bromides, the gap in r²SCAN with a U was up to 1.5 eV too narrow. We have tested no fluoride, whose gap may be several eV too narrow."], "caution": "Some of these results are doubtful; see the notes after them.", "structure": {"cell": {"a": 5.321, "c": 13.724}, "sites": [["Fe", "3a", 0, 0, 0], ["Sc", "3b", 0, 0, 0.5], ["F", "18f", 0.0076, 0.4121, 0.7483]], "relaxed_in": "r²SCAN+U (U = 2.5 eV on Fe)", "starting_structure": "a calculated one, made by putting other elements into a structure from the Materials Project or the Crystallography Open Database and relaxing it with the learned potential PET-OMat"}, "values": {"magnetic_order": "antiferromagnetic", "kind_of_order_is_decided_in_this_method": true, "net_moment_μB_per_formula_unit": 0.0, "site_moments_μB": {"Fe": [4.12, -4.12], "F": [0.08, -0.08]}, "list_of_orders": [{"order": "the ground state's order (spins opposed in none of the Fe–Fe pairs at 5.32 Å and all at 5.51 Å)", "energy_meV_per_magnetic_atom": -2.1}, {"order": "spins opposed in 2/3 of the Fe–Fe pairs at 5.32 Å and 1/3 at 5.51 Å", "energy_meV_per_magnetic_atom": -2.0}, {"order": "spins opposed in 2/3 of the Fe–Fe pairs at 5.32 Å and 2/3 at 5.51 Å", "energy_meV_per_magnetic_atom": -0.4}, {"order": "parallel spins", "energy_meV_per_magnetic_atom": 0}]}, "ground_state": {"method": "r²SCAN+U", "program": "dft", "energy_above_hull_meV_per_atom": 8}, "notes_on_the_results": {"notes": ["By their coarse meshes of k-points, the list's energies can be several meV off.", "Spins are parallel out to 5.32 Å, and opposed in all of the Fe–Fe pairs at 5.51 Å and in all at 7.66 Å. The spins form alternating (001) layers, 4.6 Å apart.", "This is the lowest state found from five collinear starts. The list's distances and energies, per Fe, are from rougher runs with fewer k-points, on the structure relaxed from parallel spins. With the full k-points, and relaxed only where that promised a gain, this state lies 2.1 meV per Fe below parallel spins. Relaxing this order promised next to no gain, so its structure is the one to which the parallel start relaxed. The list leaves out the state without moments, which lies at +3559."]}}